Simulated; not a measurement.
{"formula": "BaZnSnS4", "space_group": "Fdd2", "property": "point defect", "of": {"defect": "Sb on Sn's site", "site": ["Sn", "16b", 0.1132, 0.3757, 0.752]}, "method": {"name": "HSE06 supercell at one k-point, with the atoms held where r²SCAN+rVV10 left them after a search in PBEsol, and corrected for its size", "program": "VASP 6.6.1, with our DFT code for the band gap and the permittivities, and pydefect 0.10.1 for the correction"}, "notes": ["Charges from +1 to −1 were calculated, in a supercell of 56 atoms whose images lie 12.4 Å apart. There, at one mean-value k-point, away from Γ, VASP relaxed twelve defect structures with PBEsol, and then, with r²SCAN+rVV10, the best at each charge that the defect held. A relaxation stops, often at its first step in the second functional, once it is predicted to gain under 4 meV more in the first or 8 meV in the second, and that gain is counted. One that runs out of steps may have up to 50 meV left. The size correction (after Kumagai and Oba) uses a static permittivity of 7.5 to 9.1 by axis. Of two sites it is on the one that is lowest at a charge of +1, by 0.03 eV in PBEsol. Its other charges were started only there, and on another site its levels may differ.", "Only the nearest neighbours are listed, so longer bonds may be left out.", "The remaining notes are on the crystal's structure and ground state.", "The gap in r²SCAN+rVV10 is typically 20 to 30% too narrow, by our tests."], "caution": "Some of these results are doubtful; see the notes after them.", "structure": {"cell": {"a": 21.391, "b": 21.868, "c": 12.689}, "sites": [["Ba", "8a", 0, 0, 0.0034], ["Ba", "8a", 0, 0, 0.5], ["Ba", "16b", 0.001, 0.2482, 0.0019], ["Zn", "16b", 0.0723, 0.1253, 0.2143], ["Zn", "16b", 0.1115, 0.1246, 0.7501], ["Sn", "16b", 0.0701, 0.375, 0.2917], ["Sn", "16b", 0.1132, 0.3757, 0.752], ["S", "16b", 0.0277, 0.3759, 0.6327], ["S", "16b", 0.0327, 0.124, 0.8718], ["S", "16b", 0.0457, 0.1261, 0.3886], ["S", "16b", 0.0482, 0.3742, 0.1083], ["S", "16b", 0.1248, 0.4573, 0.3776], ["S", "16b", 0.1263, 0.4569, 0.8791], ["S", "16b", 0.125, 0.0431, 0.1294], ["S", "16b", 0.1245, 0.0432, 0.6266]], "relaxed_in": "r²SCAN+rVV10", "starting_structure": "a measured one from the Crystallography Open Database"}, "values": {"host_band_gap_eV": 3.42, "stable_charges": [1, 0, -1], "transition_levels": [{"charges": "+1/0", "above_valence_band_eV": 2.02, "below_conduction_band_eV": 1.39}, {"charges": "0/-1", "above_valence_band_eV": 2.2, "below_conduction_band_eV": 1.22}]}, "ground_state": {"method": "r²SCAN+rVV10", "program": "our DFT code", "energy_above_hull_meV_per_atom": 10, "magnetic_order": "none"}, "notes_on_the_results": {"notes": ["VASP then ran HSE06 on three of the defect's structures and on the perfect cell, with the atoms held. Those are the states that were stable in r²SCAN or might become so, and the hybrid hasn't tested any other charge. The valence-band top is the perfect cell's highest level, moved by r²SCAN's step from its k-point to the true top, and the gap of 3.4 eV is HSE06's by our DFT code. These values leave out spin–orbit coupling, which narrows the ground state's gap by 0.02 eV.", "As the Fermi level rises through the gap, the defect's charge goes from +1 to 0, then −1. (+1/0) lies 2.02 eV above the valence-band top and 1.39 eV below the conduction-band bottom. (0/−1) lies 2.20 eV above the valence-band top and 1.22 eV below the conduction-band bottom.", "Counting from the valence-band top, the study from r²SCAN+rVV10's energies, in the same gap, has (+1/0) at 1.82 eV; (0/−1) at 2.14 eV.", "At a charge of +1, it has 4 S at 2.34 to 2.38 Å, where Sn had 4 S at 2.37 to 2.42 Å. At a charge of 0, with one unpaired electron and 87% of the atoms' spin on three S and one Sb, it has 4 S at 2.46 to 2.51 Å, where Sn had 4 S at 2.37 to 2.42 Å. At a charge of −1, it has 3 S at 2.44 to 2.49 Å, where Sn had 4 S at 2.37 to 2.42 Å (of which 1 S is now 3.10 Å away), and one S atom has moved 0.9 Å away from the defect's site.", "The charge 0 is stable by only 0.09 eV, which is within this method's error, so it may not be stable at all. HSE06 often makes so wide a gap too narrow, by a few tenths of an eV or, in the widest, by over 2 eV, so levels may lie further from one edge or both than is given, and one just inside the true gap may be missed."], "on_the_method": {"known_error": "Twenty donors' levels were 0.13 eV from measured ones on average, but the eight deeper than 0.1 eV were 0.3 off and the worst 1.2."}}, "run_times": {"this_property": ["Our DFT code, r²SCAN single point, 2 runs (56 atoms): 15 s (2×2×2 k-mesh) and 43 s (3×3×3 k-mesh) on 16 vCPUs (AMD EPYC).", "Our DFT code, r²SCAN single point with band energies, 2 runs (56 atoms, 2×2×2 k-mesh): 27 s (bands at 4 k-points) and 60 s (bands at 35 k-points) on 16 vCPUs (AMD EPYC).", "Our DFT code, HSE06 single point with band energies (56 atoms, 4 k-points, bands at 1 k-point): 11 min on 32 vCPUs (Intel Xeon).", "Our DFT code, r²SCAN single point with band energies (56 atoms, 3×3×3 k-mesh, bands at 4 k-points): 83 s on 16 vCPUs (Intel Xeon).", "Our DFT code, r²SCAN DFPT Γ-point phonons, permittivity and Born charges with their ground state (56 atoms, 16 k-points, further k-points of its own for the field's response): 20 min on 16 vCPUs (Intel Xeon).", "pydefect, finite-size charge corrections, 13 runs: 2 to 4 s each on 4 vCPUs, summing to 28 s.", "Its runs, timed or not, include those on the perfect crystal, and the semilocal search for the defect's structures."]}}